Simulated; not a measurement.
{"formula": "Li3FeN2", "space_group": "Ibam", "property": "magnetic ground state among collinear orders", "method": {"name": "r²SCAN", "program": "dft", "known_error": "On insulators without a U in our tests, it told rightly whether a magnet has a net moment or is an antiferromagnet in 124 of 135, missed measured ordered moments by 0.4 μB on average, and gave an order to 9 of 22 that really have none. Its competing phases and elements may have used one too. Put on one zero, their energies agreed within 0.13 meV per atom in nine of ten, but about one magnetic run in fifty ended in another state."}, "notes": ["The moments are spins alone, and a site's is that within a sphere whose radius is about 0.4 of its atom's shortest bond."], "caution": "Some of these results are doubtful; see the notes after them.", "structure": {"cell": {"a": 4.828, "b": 9.579, "c": 4.758}, "sites": [["Li", "4a", 0, 0, 0.25], ["Li", "8g", 0, 0.2409, 0.25], ["Fe", "4b", 0.5, 0, 0.25], ["N", "8j", 0.2253, 0.3851, 0]], "relaxed_in": "r²SCAN", "starting_structure": "a calculated one from the Materials Project"}, "values": {"magnetic_order": "antiferromagnetic", "kind_of_order_is_decided_in_this_method": true, "net_moment_μB_per_formula_unit": 0.0, "site_moments_μB": {"Fe": [2.97, -2.97]}, "list_of_orders": [{"order": "spins opposed in all of the Fe–Fe pairs at 2.35 Å, all at 2.41 Å, all at 4.83 Å and all at 5.32 Å", "energy_meV_per_magnetic_atom": -722}, {"order": "the ground state's order (spins opposed in all of the Fe–Fe pairs at 2.35 Å, all at 2.41 Å, all at 4.83 Å and none at 5.32 Å)", "energy_meV_per_magnetic_atom": -722}, {"order": "spins opposed in all of the Fe–Fe pairs at 2.35 Å, all at 2.41 Å, none at 4.83 Å and none at 5.32 Å", "energy_meV_per_magnetic_atom": -717}, {"order": "spins opposed in all of the Fe–Fe pairs at 2.35 Å, all at 2.41 Å, none at 4.83 Å and all at 5.32 Å", "energy_meV_per_magnetic_atom": -715}, {"order": "parallel spins", "energy_meV_per_magnetic_atom": 0}]}, "ground_state": {"method": "r²SCAN", "program": "dft", "energy_above_hull_meV_per_atom": 0}, "notes_on_the_results": {"notes": ["By their coarse meshes of k-points, the list's energies can be several meV off.", "The crystal's relaxation began in space group C2/m with 12 atoms in the primitive cell, and ended within 0.03 Å of the higher symmetry of space group Ibam.", "Spins are opposed in all of the Fe–Fe pairs at 2.38 Å.", "This is the lowest state found from 19 collinear starts. The list's distances and energies, per Fe, are from rougher runs with fewer k-points, on the structure relaxed from parallel spins. With the two compared states relaxed and with the full k-points, this state lies 741 meV per Fe below parallel spins. The list leaves out further states, from −351 up. In the list, the state at 0 is a metal.", "Without a U, the gap in r²SCAN of a compound with moments on an open d shell can be several times too narrow."]}}